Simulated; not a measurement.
{"step": "SiH2N(C(CH3)(NCH3))(CH3)* → SiHN(C(CH3)(NCH3))(CH3)* + H*", "face": "Ir(111)", "about": "Part of a network of reactions for the thermal atomic layer deposition of Ir on itself. The slab was cut from the crystal at rev-vdW-DF2's lattice (a = 3.859 Å), and is 11.1 Å thick, with its lowest 67% of atoms held. In rev-vdW-DF2's tests of this slab with Cl, CO and an adatom, a finer k-mesh than the energies' moved an energy of adsorption by up to 0.02 eV (1.0%), a wider cell (where the site was the same) by 0.05 eV (2.3%), and more held layers by 0.06 eV (2.9%), where the percentages are of those energies' mean size.", "method": "Plane-wave PAW DFT in our DFT code. rev-vdW-DF2 made the structures and vibrations, from starts that learned potentials proposed, and r²SCAN+rVV10, optB88-vdW and RPBE are single points on those structures. optB88-vdW is close kin to rev-vdW-DF2, so their agreement shows little, and RPBE has no dispersion, so it binds large fragments too weakly. A star marks what is adsorbed. Each fragment is alone in its cell on a clean face, where a film that grows is crowded and rough. Energies are electronic, with no zero-point energy unless they say so. The slab is Ir96, with its lowest 64 atoms held, in a cell of 1.03 nm² by 30 Å, with a dipole correction. Its k-mesh is 2×2 shifted for structures and 3×3 shifted for energies, which are extrapolated from a Gaussian smearing of 0.2 eV. Each energy had a search for lower electronic states. rev-vdW-DF2's also tested for a magnet, and the other methods have spin only where it found one. Wavenumbers are with the slab held still, so by the reduced mass the stretch of a bond to one of its atoms is too low, by up to about half where that atom is much the lighter. Reactants and products are each at their lowest found, and apart, from runs that aren't among those timed here. Atoms count as bonded within 1.22 times the sum of their covalent radii plus 0.1 Å, and hollows of different stacking aren't told apart.", "search": "The learned potential PET-MAD began 18 scans and 40 guesses with the bonds half made, and refined the lowest, which it also tried at 24 other places. Another learned potential climbed from 32 copies of the lowest tops. DFT tried 3 of the lowest paths, and a lower one may exist. Moves between sites and conformers are taken to be faster than the step. One calculator jumped between all these structures, which is the likely cause of any warning on its trajectory's energy.", "known_errors": ["Against 15 barriers of small molecules on Ru, Rh, Ir and NiAl, derived from measurements (three are those of functionals that match molecular beams, one of them RPBE), the mean absolute error was 0.41 eV (46% of the mean size) in rev-vdW-DF2, 0.50 (55%) in r²SCAN+rVV10, 0.35 (39%) in optB88-vdW and 0.16 (18%) in RPBE. On average rev-vdW-DF2 put the 7 from the gas 0.56 eV (77%) too low, the 5 splittings on the surface 0.29 eV (31%) too low and the 3 recombinations 0.28 eV (22%) too high. In rev-vdW-DF2, 29 differences between them of over 0.2 eV (0.87 on average) were 58% off, and 86% had the right sign. So rev-vdW-DF2 missed our pass mark (0.2 eV and 25%, with differences under 50% off and 85% right in sign). RPBE met it. Trends between faces are barely tested. No measured case had a halogen, a precursor or a large ligand, or was on Mo or a silicide.", "A random 162 steps were searched again on PET-MAD alone, about three times as hard and from another seed. In rev-vdW-DF2 its top was over 0.1 eV lower (about 14% of a typical barrier) in 24, and that much higher in 11. Only 10 of the lower ones were converged saddles that lead to the products, and those were at most 0.5 eV lower.", "As a test of the program alone, VASP made r²SCAN+rVV10 single points on the same structures for 1099 steps of smaller fragments without spin. Its barriers differed from our DFT code's by a mean 0.004 eV (0.6% of their mean size), and by at most 0.03."], "outcome": "The top is a saddle that was converged on DFT's forces, with a negative curvature along its mode. DFT relaxations from its two sides gave the structures before and after it. Those could stop at 0.05 eV/Å, so either may be a shelf and no true minimum. The saddle's mode hardly changes the reacting Si–H distance, so it's mainly another motion, such as a turn, a slide or an approach to the slab.", "top_above_the_reactants_eV": {"rev-vdW-DF2": 0.02, "r²SCAN+rVV10": 0.0, "optB88-vdW": 0.04, "RPBE": 0.03, "range": "0.04 eV, of values near zero (0.04 eV without RPBE)"}, "reaction_energy_eV": {"rev-vdW-DF2": -0.82, "r²SCAN+rVV10": -0.96, "optB88-vdW": -0.79, "RPBE": -1.09, "range": "0.30 eV, 33% of their mean size (0.17 eV without RPBE)", "signs": "agree"}, "rates": {"about": "By transition-state theory, at kT/h over the highest in free energy of the top and the two sides, with no tunnelling, diffusion or count of equivalent paths. Where two fragments meet, a constant is per site, and is to be multiplied by both coverages. The adsorbate's atoms vibrate harmonically on a rigid slab, with imaginary modes and those under 50 cm⁻¹ raised to that, which understates the entropy of what is loosely bound.", "°C": [200, 300, 400], "forward": {"rev-vdW-DF2_zero_point_change_to_the_top_eV": -0.04, "rev-vdW-DF2_prefactor_over_the_top_at_300_°C_per_s": "4.5e+12", "log10_rate_constant_per_s": {"rev-vdW-DF2": [12.8, 12.8, 12.8], "r²SCAN+rVV10": [13.0, 13.0, 13.0], "optB88-vdW": [12.6, 12.6, 12.7], "RPBE": [12.7, 12.7, 12.7], "range": [0.4, 0.4, 0.3], "range_without_RPBE": [0.4, 0.4, 0.3]}}, "backward": {"rev-vdW-DF2_zero_point_change_to_the_top_eV": -0.03, "rev-vdW-DF2_prefactor_over_the_top_at_300_°C_per_s": "6.7e+11", "log10_rate_constant_per_s": {"rev-vdW-DF2": [3.3, 4.7, 5.8], "r²SCAN+rVV10": [1.9, 3.6, 4.9], "optB88-vdW": [3.3, 4.8, 5.8], "RPBE": [0.3, 2.3, 3.7], "range": [3.0, 2.5, 2.1], "range_without_RPBE": [1.4, 1.2, 0.9]}}}, "in_rev-vdW-DF2": {"apart": {"SiH2N(C(CH3)(NCH3))(CH3)*": "N to 2 Ir; C to 1 Ir; N to 1 Ir; Si to 2 Ir", "SiHN(C(CH3)(NCH3))(CH3)*": "N to 1 Ir (×2); Si to 3 Ir", "H*": "H to 1 Ir"}, "along_the_path": {"before": {"eV_against_the_top_on_the_structures_mesh": -0.01, "parting_Si16–H17_Å": 1.5, "bonded": "N to 2 Ir; C to 1 Ir; N to 1 Ir; Si to 2 Ir"}, "top": {"eV_against_the_top_on_the_structures_mesh": 0.0, "parting_Si16–H17_Å": 1.53, "bonded": "N to 2 Ir; C to 1 Ir; N to 1 Ir; Si to 3 Ir"}, "after": {"eV_against_the_top_on_the_structures_mesh": -0.68, "parting_Si16–H17_Å": 2.46, "bonded": "N to 2 Ir; C to 1 Ir; N to 1 Ir; Si to 3 Ir; H to 1 Ir"}}, "at_the_top": {"bonds_to_the_slab_Å": {"N5–Ir(s)": [2.08, 2.27], "C6–Ir(s)": [2.09], "N11–Ir(s)": [2.2], "Si16–Ir(s)": [2.31, 2.79, 2.93]}, "own_bonds_Å": {"C1–N5": 1.48, "N5–C6": 1.48, "C6–C7": 1.52, "C6–N11": 1.53, "N11–C12": 1.48, "N11–Si16": 1.86, "Si16–H17": 1.53, "Si16–H18": 1.5}, "bader_charge_e": 0.27, "bader_charges_e": {"C1": 0.3, "N5": -0.9, "C6": 0.42, "C7": 0.02, "N11": -1.22, "C12": 0.29, "Si16": 2.41}, "work_function_eV": {"clean": 5.75, "with_it": 4.38}, "d_band_centre_of_the_bonded_atoms_when_clean_eV": -2.13, "largest_move_of_a_slab_atom_Å": 0.13, "wavenumbers_cm-1": "119i 123 136 161 175 219 240 257 270 289 296 312 320 355 358 388 431 511 601 644 686 705 750 791 901 995 1006 1037 1061 1070 1087 1104 1139 1151 1350 1375 1384 1405 1413 1421 1428 1432 1446 1915 2065 2913 2917 2926 2993 2996 2997 3003 3022 3031", "structure_Å": "C1 0.00 0.00 2.88; H2 0.38 0.79 3.55; H3 0.85 -0.59 2.52; H4 -0.67 -0.66 3.45; N5 -0.70 0.58 1.72; C6 -1.87 1.45 1.95; C7 -2.77 0.95 3.07; H8 -3.74 1.46 3.05; H9 -2.95 -0.12 2.94; H10 -2.32 1.12 4.07; N11 -1.51 2.93 2.11; C12 -0.46 3.25 3.10; H13 -0.33 4.34 3.14; H14 -0.74 2.89 4.10; H15 0.50 2.82 2.79; Si16 -3.00 4.05 2.12; H17 -2.37 5.42 2.39; H18 -3.79 3.77 3.37; Ir(s) -1.18 -0.96 0.12; Ir(s) 0.26 1.30 0.03; Ir(s) -2.63 1.34 0.01; Ir(s) -1.14 3.64 0.07; Ir(s) -3.98 3.71 0.05; Ir(s) -2.54 6.07 0.04"}}, "run_times": ["a search for a fragment's poses with the learned potential PET-MAD (114 atoms): 1,008 s on 16 vCPUs (AMD EPYC).", "a search for a step's saddles with the learned potential PET-MAD (114 atoms): 1,626 s on 16 vCPUs (AMD EPYC).", "rev-vdW-DF2 search for a saddle and its ends in our DFT code, with the learned potential PET-MAD choosing the steps, 2 runs (114 atoms): 878 to 2,282 s each on 16 vCPUs (AMD EPYC, Intel Xeon).", "rev-vdW-DF2 relaxation of a slab in our DFT code (96 atoms): 58 s on 16 vCPUs (AMD EPYC).", "rev-vdW-DF2 single point on a slab in our DFT code, with a search for lower electronic states, 3 runs (96 to 114 atoms): 37 to 692 s each on 16 vCPUs (AMD EPYC).", "r²SCAN+rVV10 single point on a slab in our DFT code, with a search for lower electronic states, 2 runs (96 to 114 atoms): 276 to 291 s each on 16 vCPUs (AMD EPYC).", "optB88-vdW single point on a slab in our DFT code, with a search for lower electronic states, 2 runs (96 to 114 atoms): 70 to 110 s each on 16 vCPUs (AMD EPYC).", "RPBE single point on a slab in our DFT code, with a search for lower electronic states, 2 runs (96 to 114 atoms): 52 to 104 s each on 16 vCPUs (AMD EPYC, Intel Xeon).", "searches for saddles and their ends with a learned potential, and not DFT (114 atoms): 19 s on one shared H100.", "rev-vdW-DF2 force constants of an adsorbate by finite differences in our DFT code, 3 runs (114 atoms): 927 to 1,333 s each on 16 vCPUs (AMD EPYC, Intel Xeon)."]}